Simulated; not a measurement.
{"material": "amorphous SiO₂/largely crystalline HfO₂ with an oxide layer of 75% Pb and 25% Sc", "family": "dipole layers between amorphous silica and largely crystalline hafnia", "design": {"dopant": "Sc", "codopant": "Pb", "share": 75}, "added_cations_1e14_per_cm2": {"Pb": 5.44, "Sc": 1.81}, "method": "Learned potentials made this structure. NEP89 quenched the two films, and PET-MAD relaxed them, and then, with every mass set to 25 u, melted the middle of the stack at 5000 K, held it at 3200 K for 4.5 ps, cooled it to 1400 K in 9 ps and then to 100 K, and relaxed it. r²SCAN at 500 eV (PAW, Γ point, dipole correction) then relaxed it for up to 12 steps, towards 0.12 eV/Å. Atoms tagged 0 stayed where the potentials put them, and those tagged 2 moved as one body. The undoped stacks' and crystalline oxides' values were calculated beforehand in the DFT code, with the same PAW files. A threshold shift is the vacuum step of a blank, which is the same stack with a layer of HfO₂, less this stack's.", "check_against_measurements": "This method missed its check: for six elements, differences between mean shifts were 0.32 V off, where 0.25 was allowed and predicting no change gives 0.44. That supports a large change's direction, and not its size. The other quantities are unchecked. No measured shift was compared for Pb. Measured with Sc alone, in other stacks: −0.05 V for a whole film of its oxide, with fixed charge taken out (Adachi et al., ECS Transactions 11(4), 157, 2007).", "limits": "There is no silicon channel, gate metal or fixed charge, and the layer was put at the interface by hand. The potentials have no explicit long-range electrostatics. PET-MAD's energies favour large dipoles more than r²SCAN's do, so it probably exaggerates differences between layers. The slab's free faces can set its gap. The melt's height is fixed by an assumed volume for each oxide, which the added thickness mostly repeats.", "note": "This is one small glass. Its step scatters from glass to glass by 0.6 to 1.2 V, depending on the layer, so only the mean of many is a prediction. A state's shares are as the DFT code divides it among the atoms, and another division would give other shares.", "zero_of_the_shifts": "The blank only adds HfO₂ to HfO₂, which should shift nothing, yet its vacuum step lies 0.26 ± 0.05 V from that of the stack with no layer, for an unknown cause. So the zero of these shifts is unsure by about that much, and those from the blank were mostly more negative than the measured ones.", "threshold_shift_of_all_cells_V": {"mean": -0.781, "standard_error": 0.069, "cells": 127, "mean_from_the_stack_with_no_layer": -0.507}, "r2SCAN": {"vacuum_step_hafnia_less_silica_eV": -1.974, "slab_gap_eV": 3.454, "highest_filled_state_shares": {"O": 0.72, "Si": 0.03, "Hf": 0.01, "Sc": 0.01, "Pb": 0.24}, "lowest_empty_state_shares": {"O": 0.41, "Si": 0.0, "Hf": 0.58, "Sc": 0.01, "Pb": 0.0}, "threshold_shift_V": 0.284, "largest_force_left_eV_per_angstrom": 0.263, "dopants": {"Pb": {"effective_coordination_number": 2.91, "oxygen_bond_angstrom": 2.285, "share_of_its_oxygens_on_Si": 0.59, "share_of_its_oxygens_on_Hf": 0.41}, "Sc": {"effective_coordination_number": 4.12, "oxygen_bond_angstrom": 2.012, "share_of_its_oxygens_on_Si": 0.38, "share_of_its_oxygens_on_Hf": 0.38}}, "Si_O_Si_bridges": 42, "oxygens_on_one_Si": 12, "O_O_bonds": 0}, "structure_from_the_learned_potentials": {"cell_angstrom": [10.5, 10.5, 29.0], "elements": "O O O O O O O O O Si O O Si Si O Si Si Si O O O O O O O Si O O O O O Si O O O O O O O O O O Si Si Si O Si O O O Si O O O Si Si O O Si Si Si O Si O Si Si O O Si O Si Si O Hf O O O O O O O Hf Hf O O O Hf Hf O Hf O O O Hf Hf O Hf O O O Hf O O O O O O Hf O O O O Hf O O Hf O Hf Hf O O O O Hf O Hf O O O O O Hf O Hf Hf O Hf Hf O Hf O Hf O O Sc O Pb Pb Pb O Pb Sc O Pb O O O O O Pb O", "tags": "10010001001010111010110111011000110111100011001000000010111011111011000022212112122111212112221111111212121121222111112212211211122222122122212211111111111111111", "positions_angstrom": [[3.198, 2.533, 9.863], [7.977, 2.748, 6.697], [0.426, 9.484, 7.279], [1.423, 0.608, 10.284], [2.584, 2.646, 5.569], [4.185, 0.449, 6.03], [9.515, 9.741, 5.092], [1.599, 5.54, 9.703], [2.039, 4.202, 7.596], [7.746, 1.691, 7.892], [10.457, 9.692, 12.026], [6.371, 1.012, 7.435], [2.647, 1.11, 9.298], [0.568, 9.525, 5.653], [5.546, 1.885, 11.21], [5.374, 5.281, 9.542], [2.293, 2.323, 13.586], [9.56, 9.828, 8.067], [6.117, 9.52, 10.395], [1.297, 8.131, 5.155], [8.585, 6.042, 9.987], [3.84, 0.115, 9.575], [8.597, 4.931, 5.455], [2.434, 6.71, 11.868], [7.549, 2.191, 9.418], [6.918, 0.373, 16.571], [0.085, 3.268, 6.067], [0.336, 7.616, 10.583], [6.13, 6.506, 10.396], [8.351, 9.051, 7.311], [9.152, 0.88, 7.897], [5.559, 10.349, 6.688], [3.403, 2.794, 12.455], [1.088, 3.384, 13.658], [2.138, 6.81, 7.331], [2.61, 9.343, 11.988], [9.492, 9.518, 9.602], [6.811, 0.78, 18.184], [2.976, 1.892, 14.968], [9.245, 4.48, 8.039], [2.243, 1.184, 7.722], [7.773, 6.522, 7.406], [1.093, 6.274, 11.052], [3.468, 7.974, 11.701], [9.147, 3.828, 6.531], [1.614, 5.299, 5.272], [4.242, 2.855, 11.085], [8.038, 7.598, 5.07], [1.598, 0.23, 5.32], [6.657, 4.666, 8.666], [1.607, 3.85, 6.077], [4.051, 5.562, 8.589], [10.165, 6.702, 6.435], [6.602, 9.758, 5.548], [7.204, 1.996, 11.005], [1.216, 6.734, 5.996], [1.536, 0.984, 12.934], [8.304, 8.121, 11.481], [4.825, 9.339, 9.502], [2.69, 1.112, 6.152], [7.595, 6.637, 11.135], [4.572, 7.758, 12.843], [9.738, 8.722, 10.94], [3.923, 8.101, 10.128], [1.422, 10.392, 11.768], [8.066, 5.465, 8.587], [4.852, 4.319, 10.74], [7.698, 3.32, 11.819], [8.619, 6.443, 6.034], [5.19, 9.317, 7.92], [2.451, 5.576, 8.344], [8.099, 9.102, 5.699], [5.485, 3.998, 22.113], [4.015, 7.499, 23.5], [2.72, 2.252, 23.875], [4.391, 3.989, 18.257], [5.162, 9.248, 23.926], [6.839, 5.634, 20.173], [9.555, 4.204, 18.112], [8.015, 4.0, 21.923], [7.131, 1.777, 15.833], [6.602, 5.748, 22.404], [1.351, 2.252, 22.4], [1.601, 2.354, 20.22], [9.388, 5.751, 20.136], [6.942, 3.902, 18.097], [1.352, 9.25, 22.398], [0.357, 5.759, 18.735], [10.413, 2.248, 23.927], [2.918, 0.521, 19.724], [4.117, 2.268, 20.196], [2.72, 9.253, 23.873], [2.719, 5.755, 23.874], [4.015, 0.498, 23.503], [8.216, 4.034, 19.788], [9.299, 2.117, 19.645], [2.966, 4.034, 19.796], [4.144, 6.016, 19.66], [0.113, 5.404, 11.955], [8.414, 4.354, 14.906], [6.629, 8.055, 16.387], [2.765, 7.5, 21.916], [9.735, 7.371, 18.224], [5.16, 5.748, 23.926], [1.34, 0.538, 18.362], [7.97, 5.751, 23.88], [4.022, 9.318, 19.55], [5.4, 2.308, 18.682], [0.235, 4.001, 22.114], [6.995, 9.212, 20.32], [0.236, 7.501, 22.113], [10.414, 9.25, 23.926], [9.266, 7.5, 23.506], [5.256, 4.625, 14.045], [6.825, 2.301, 20.27], [5.636, 5.655, 18.371], [0.576, 9.386, 16.34], [0.495, 9.046, 18.242], [4.014, 3.998, 23.504], [8.015, 0.5, 21.921], [9.338, 9.523, 19.403], [7.971, 2.252, 23.881], [8.017, 7.499, 21.922], [0.382, 2.376, 18.422], [1.632, 5.696, 20.31], [6.602, 2.25, 22.406], [1.545, 9.229, 20.243], [5.666, 9.911, 16.119], [7.6, 7.326, 14.982], [2.765, 0.501, 21.917], [5.487, 0.5, 22.114], [9.268, 0.499, 23.504], [0.236, 0.5, 22.11], [1.35, 5.752, 22.4], [3.014, 7.696, 19.863], [5.162, 2.249, 23.93], [6.603, 9.25, 22.403], [7.997, 0.438, 19.853], [5.489, 7.499, 22.113], [9.265, 4.0, 23.507], [7.971, 9.253, 23.879], [8.283, 7.596, 19.755], [2.762, 4.0, 21.919], [10.412, 5.75, 23.928], [8.369, 3.264, 16.502], [3.982, 1.084, 17.978], [10.322, 3.23, 11.783], [9.834, 0.201, 15.148], [9.413, 6.303, 14.241], [7.067, 7.284, 18.211], [6.532, 9.733, 12.479], [6.985, 4.29, 13.437], [1.588, 4.07, 18.275], [3.837, 6.1, 14.417], [5.152, 6.668, 16.685], [7.689, 5.961, 12.579], [7.924, 0.751, 11.695], [8.1, 9.76, 16.491], [1.774, 7.394, 18.287], [3.239, 0.026, 16.064], [9.898, 1.932, 16.716]]}, "structure_after_r2SCAN": {"cell_angstrom": [10.5, 10.5, 29.0], "elements": "O O O O O O O O O Si O O Si Si O Si Si Si O O O O O O O Si O O O O O Si O O O O O O O O O O Si Si Si O Si O O O Si O O O Si Si O O Si Si Si O Si O Si Si O O Si O Si Si O Hf O O O O O O O Hf Hf O O O Hf Hf O Hf O O O Hf Hf O Hf O O O Hf O O O O O O Hf O O O O Hf O O Hf O Hf Hf O O O O Hf O Hf O O O O O Hf O Hf Hf O Hf Hf O Hf O Hf O O Sc O Pb Pb Pb O Pb Sc O Pb O O O O O Pb O", "tags": "10010001001010111010110111011000110111100011001000000010111011111011000022212112122111212112221111111212121121222111112212211211122222122122212211111111111111111", "positions_angstrom": [[3.304, 2.597, 9.768], [7.977, 2.748, 6.697], [0.426, 9.484, 7.279], [1.499, 0.73, 10.334], [2.584, 2.646, 5.569], [4.185, 0.449, 6.03], [9.515, 9.741, 5.092], [1.563, 5.576, 9.682], [2.039, 4.202, 7.596], [7.746, 1.691, 7.892], [10.496, 9.823, 12.03], [6.371, 1.012, 7.435], [2.699, 1.165, 9.285], [0.568, 9.525, 5.653], [5.545, 2.015, 11.28], [5.392, 5.346, 9.506], [2.153, 2.504, 13.39], [9.56, 9.828, 8.067], [6.117, 9.536, 10.391], [1.297, 8.131, 5.155], [8.593, 6.073, 9.973], [3.87, 0.146, 9.583], [8.597, 4.931, 5.455], [2.479, 6.685, 11.83], [7.531, 2.197, 9.422], [6.93, 1.279, 16.099], [0.085, 3.268, 6.067], [0.397, 7.724, 10.618], [6.143, 6.628, 10.25], [8.351, 9.051, 7.311], [9.152, 0.88, 7.897], [5.559, 10.349, 6.688], [3.283, 3.036, 12.328], [0.694, 3.179, 13.26], [2.138, 6.81, 7.331], [2.612, 9.3, 11.914], [9.532, 9.584, 9.61], [6.901, 1.909, 17.658], [2.736, 2.513, 14.884], [9.245, 4.48, 8.039], [2.243, 1.184, 7.722], [7.773, 6.522, 7.406], [1.103, 6.336, 11.037], [3.487, 7.957, 11.629], [9.147, 3.828, 6.531], [1.614, 5.299, 5.272], [4.25, 2.987, 11.041], [8.038, 7.598, 5.07], [1.598, 0.23, 5.32], [6.657, 4.666, 8.666], [1.607, 3.85, 6.077], [4.051, 5.562, 8.589], [10.165, 6.702, 6.435], [6.602, 9.758, 5.548], [7.206, 2.065, 11.021], [1.216, 6.734, 5.996], [1.841, 0.914, 13.008], [8.346, 8.191, 11.447], [4.831, 9.353, 9.49], [2.69, 1.112, 6.152], [7.569, 6.75, 11.055], [4.628, 7.794, 12.738], [9.781, 8.82, 10.959], [3.918, 8.103, 10.057], [1.504, 10.435, 11.774], [8.066, 5.465, 8.587], [4.895, 4.439, 10.753], [7.778, 3.396, 11.783], [8.619, 6.443, 6.034], [5.19, 9.317, 7.92], [2.451, 5.576, 8.344], [8.099, 9.102, 5.699], [5.446, 5.006, 21.727], [3.977, 8.507, 23.114], [2.681, 3.26, 23.49], [4.352, 4.964, 17.863], [5.123, 10.256, 23.54], [6.805, 6.646, 19.808], [9.537, 5.151, 17.785], [7.976, 5.008, 21.537], [7.197, 2.607, 15.216], [6.563, 6.756, 22.018], [1.312, 3.26, 22.015], [1.565, 3.36, 19.858], [9.35, 6.757, 19.76], [6.903, 4.888, 17.772], [1.314, 10.258, 22.012], [0.308, 6.751, 18.35], [10.375, 3.256, 23.541], [2.913, 1.496, 19.366], [4.075, 3.278, 19.821], [2.682, 10.261, 23.487], [2.68, 6.762, 23.488], [3.977, 1.506, 23.117], [8.196, 5.036, 19.435], [9.264, 3.114, 19.298], [2.936, 5.042, 19.403], [4.099, 6.997, 19.263], [0.084, 5.485, 11.907], [8.44, 5.041, 14.782], [6.655, 8.957, 15.95], [2.727, 8.508, 21.53], [9.682, 8.369, 17.861], [5.122, 6.756, 23.54], [1.356, 1.517, 18.028], [7.931, 6.759, 23.494], [3.984, 10.272, 19.208], [5.347, 3.291, 18.296], [0.196, 5.009, 21.728], [6.944, 10.237, 19.917], [0.198, 8.509, 21.727], [10.375, 10.258, 23.54], [9.228, 8.508, 23.12], [5.373, 4.861, 14.188], [6.771, 3.269, 19.885], [5.623, 6.622, 18.003], [0.598, 10.406, 15.99], [0.44, 10.044, 17.864], [3.976, 5.006, 23.118], [7.977, 1.508, 21.535], [9.286, 10.538, 19.018], [7.933, 3.26, 23.495], [7.978, 8.507, 21.536], [0.381, 3.344, 18.078], [1.589, 6.707, 19.923], [6.564, 3.258, 22.02], [1.5, 10.209, 19.868], [5.661, 10.818, 15.72], [7.623, 8.206, 14.55], [2.726, 1.508, 21.531], [5.449, 1.508, 21.728], [9.229, 1.507, 23.118], [0.198, 1.508, 21.724], [1.312, 6.76, 22.014], [2.948, 8.666, 19.478], [5.123, 3.257, 23.544], [6.565, 10.258, 22.017], [7.955, 1.452, 19.448], [5.451, 8.507, 21.727], [9.227, 5.007, 23.121], [7.932, 10.26, 23.493], [8.23, 8.608, 19.36], [2.724, 5.008, 21.533], [10.374, 6.758, 23.542], [8.313, 4.024, 16.349], [4.016, 1.982, 17.65], [10.169, 3.42, 11.261], [9.877, 1.174, 14.67], [9.305, 6.862, 13.858], [7.025, 8.251, 17.821], [6.353, 9.893, 12.486], [7.017, 4.357, 13.492], [1.568, 5.062, 17.892], [3.915, 6.341, 14.422], [5.181, 7.539, 16.264], [7.572, 6.074, 12.492], [7.882, 0.808, 11.734], [8.078, 10.635, 16.122], [1.716, 8.386, 17.896], [3.171, 0.658, 15.884], [9.867, 2.764, 16.458]]}, "run_times": ["melt and quench of 2 cells with the learned potential PET-MAD, 64 runs (161 atoms): 2,574 to 8,389 s each on 4 vCPUs (AMD EPYC, Intel Xeon).", "r²SCAN relaxation, 128 runs (161 atoms): 114 to 1,259 s each on 16 vCPUs (AMD EPYC, Intel Xeon).", "HSE06 single point, 4 runs (161 atoms): 429 to 962 s each on 16 vCPUs (AMD EPYC, Intel Xeon)."]}